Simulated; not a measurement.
{"what": "Modifying a surface, as before an etch: added HCl, on β-Si₃N₄(0001) with 6.0 NH₂ and 6.0 NH per nm²", "coverage": "6 HCl molecules in the cell, which is 4.0 per nm², or 2 for each (1×1) cell of the unreconstructed face", "series": "The coverage changes, through 1, 2, 4, 6 and 8 in the cell.", "method": "Plane-wave PAW DFT in our DFT code, with a smooth cutoff centred on 570 eV, a Γ-centred 2×2 mesh, a dipole correction, and Gaussian smearing of 0.02 eV, extrapolated to zero. Slabs and gases were relaxed in r²SCAN+rVV10. RPBE, rev-vdW-DF2 and HSE06 are single points on the r²SCAN+rVV10 structures and lattice, and of those only rev-vdW-DF2 has dispersion. The cell keeps the untreated lattice, so a modified layer can be strained. Energies have no zero-point, thermal or spin–orbit terms, and none is a barrier. Each slab's energy had a search for lower electronic states, spin-polarised ones included (a lighter one in HSE06). Each gas is the lowest of a few shapes, in each functional's own lowest spin, which needn't be the measured ground state.", "starting_surface": "H₄₅N₆₉Si₄₅, over 149.9 Å². The slab was cut from the bulk crystal, with five atomic planes. Its lowest layers are held at the bulk's places, and their cut bonds are capped with H. Its top was annealed with the learned potential PET-MAD-S 1.6, and r²SCAN+rVV10 then chose among several forms. The crystal's own narrow channels run straight through the slab, to its held back.", "search": "Basin hopping with short anneals, on the learned potentials PET-MAD-XS and PET-MAD-S (1.6), which have no spin, tried 13,209 structures, with the added atoms on the surface, in its bonds and beneath it. The lowest structures at a neighbouring coverage (after a further search) and with other added elements were also tried here, first on a learned potential. The structure shown was missed by this coverage's own search, and found by a further search from a neighbouring coverage's lowest. The surface's own atoms could move, but none was added or lost. A structure didn't count if a molecule had come off (but for a hydride that hydrogen bonds hold), if two like added atoms had bonded, if one lay among the held atoms, or if it stood over 6 Å above the starting top. DFT calculated 20 of them and relaxed 16, with PET-MAD-S choosing the optimiser's steps. The lowest in this cell needn't be the real surface's form, nor one that it can reach.", "known_errors": "This surface's values haven't been checked against measurements. On elemental metals, r²SCAN+rVV10 overbound 14 measured adatoms by a mean 12% of their bonds (0.41 eV), and RPBE erred by 5%. Against nine measured enthalpies of reactions among main-group gases, the bare electronic energies were off by a mean 2% (0.16 eV) in r²SCAN+rVV10, 8% in RPBE, 5% in rev-vdW-DF2 and 2% in HSE06. Against four of tungsten's fluorides, which also lack spin–orbit coupling, r²SCAN+rVV10 overbound by a mean 7% (0.9 eV). Removal energies haven't been checked against measurements, and aren't etch rates. They can jump by several eV between coverages, with how well the hole heals. Of about 1,600 whose remaining atoms another calculation also reached, a fifth were over 10% lower with the rest in its lowest known form. RPBE's removal energies can be far below the others'. In one test each on Si, TiN and HfO₂, relaxing the slabs in RPBE at its own volume raised them by 1, 5 and 19% (up to 0.65 eV), which closed under a fifth of that difference. A second search, twice as hard and from another seed, ended over 0.05 eV a cell above or below the first in 3 of 78 plain overlayers, and in 33 of 76 rebuilt layers. Those 33 differed by a median 3% of the mean reaction energy (0.04 eV), and four by over 10%. On the same structures and one k-point, VASP differed from our DFT code by a mean 0.7% in both 173 reaction energies (0.01 eV) and 100 removal energies (0.03 eV).", "lowest_structure_in_r²SCAN+rVV10": "The added atoms lie on the surface, and break none of its back bonds. Still whole: 0 of the 6 HCl. Formed, and still on the surface: 2 NH₃ (2 bonded to an atom of the surface) and 2 NH₄⁺.", "reaction_energies_eV (negative is downhill)": [{"reaction": "HCl(g) → HCl(surface, split or whole)", "mean_from_the_starting_surface": {"r²SCAN+rVV10": -1.16, "RPBE": -0.7, "rev-vdW-DF2": -1.09, "HSE06": -0.94}, "methods_on_its_sign": "they agree", "mean_from_4_to_6_in_the_cell": {"r²SCAN+rVV10": -1.07, "RPBE": -0.56, "rev-vdW-DF2": -0.99, "HSE06": -0.8}}], "taking_off_an_atom": {"about": "The energy to take one atom of the surface into the gas, alone or with ligands from within 5 Å. PET-MAD-S ranked up to 12 unlike atoms that have enough within that reach, mostly with only their own and the nearest others, and DFT relaxed what the easiest of those left behind. That had no further search, so each value is an upper bound on its reaction's energy in this cell. A lone atom was taken from a modified site. Bonds and moves are net changes, since a like atom can drop into the hole. Only these products were tried.", "from_this_surface": [{"leaves_as": "NH₃(g)", "its_unpaired_electrons_in_r²SCAN+rVV10": 0, "energy_eV": {"r²SCAN+rVV10": 1.59, "RPBE": 1.17, "rev-vdW-DF2": 1.52, "HSE06": 1.49}, "methods_on_the_sign": "they agree", "bonds_cut": {"N–H": 1}, "net_bonds_gained_by_the_rest": {"Cl–H": 1}, "its_ligands": "It had 3 of its 3 ligands already.", "atoms_tried": 8, "largest_move_of_the_rest_Å": 1.68, "with_the_rest_in_its_lowest_known_form": {"about": "Another calculation reached a lower structure of the remaining atoms, by taking NH₃ off the surface with added HCl (6 in the cell), in another structure of that surface. Getting there from this one may take several hops, which weren't calculated.", "energy_eV": {"r²SCAN+rVV10": 0.94, "RPBE": 0.7, "rev-vdW-DF2": 0.89, "HSE06": 0.85}}}]}, "the_modified_layer": {"about": "All in r²SCAN+rVV10, as means over each group. For the surface's own atoms, two numbers are the values before and after the modification. Bonds are judged by distance. A back bond joins two of the starting surface's atoms, other than H and terminal groups, and counts as broken once it's 25% longer or another atom has gone into it. ICOHP (more negative for a stronger covalent bond, and not a bond energy) and the bond order ICOBI come from our DFT code's own, still provisional projection, and compare only between bonds of the same elements. Bader's charges are left out where their basins are in doubt. Löwdin's depend on the projection, and show only trends.", "added_atoms": [{"atoms": "4 Cl, held by hydrogen bonds alone", "Bader_charge_e": -0.77, "Löwdin_charge_e": -0.63}, {"atoms": "2 Cl, bonded to 1 Si", "height_over_those_Å": 1.82, "Bader_charge_e": -0.8, "Löwdin_charge_e": -0.26, "Cl–Si": {"length_Å": 2.072, "ICOHP_eV": -7.41, "ICOBI": 0.83}}, {"atoms": "6 H, bonded to 1 N", "height_over_those_Å": 0.23, "Bader_charge_e": 0.48, "Löwdin_charge_e": 0.34, "H–N": {"length_Å": 1.039, "ICOHP_eV": -8.4, "ICOBI": 0.77}}], "lowest_and_highest_added_atom_over_the_starting_top_Å": [-0.53, 3.78], "mean_distance_to_the_nearest_like_added_atom_Å": {"Cl": 3.75, "H": 2.27}, "the_surface's_atoms": [{"atoms": "2 N, bonded to 1 H of the added atoms", "rise_Å": 0.11, "Bader_charge_e": [-1.57, -1.46], "change_of_Löwdin_charge_e": 0.23}, {"atoms": "2 lifted N, bonded to 2 H of the added atoms", "rise_Å": 2.85, "Bader_charge_e": [-1.57, -1.13], "change_of_Löwdin_charge_e": 0.34}, {"atoms": "2 Si, bonded to 1 Cl of the added atoms", "rise_Å": -0.03, "Bader_charge_e": [3.22, 3.18], "change_of_Löwdin_charge_e": -0.09, "back_bonds_an_atom": {"before": 3.0, "kept": 3.0}, "kept_back_bonds": {"to": "N", "length_Å": [1.723, 1.71], "ICOHP_eV": [-8.21, -8.23], "ICOBI": [0.793, 0.811]}}], "broken_back_bonds_in_the_cell": 0, "held_by_hydrogen_bonds_alone": {"NH₄⁺": 2, "Cl⁻": 4}}, "levels_eV": {"about": "The edges are the highest filled and lowest empty levels on the mesh, from the vacuum over the top face. The whole slab's are often states of its untreated back, so the upper half's take only levels with a third or more of their weight above about the starting slab's middle, and can jump by 1 eV or more as a level crosses that share. They are a thin slab's, which may be surface states, and aren't the bulk's ionisation energy or electron affinity.", "edges": {"r²SCAN+rVV10": {"before": {"whole_slab": [-4.25, -0.52], "upper_half": [-4.41, -0.52]}, "after": {"whole_slab": [-5.66, -0.99], "upper_half": [-5.71, -0.86]}}, "HSE06": {"before": {"whole_slab": [-4.84, -0.63], "upper_half": [-5.01, -0.63]}, "after": {"whole_slab": [-6.29, -1.23], "upper_half": [-6.35, -0.88]}}}, "rise_of_the_vacuum_level_over_the_held_atoms'_potential": {"r²SCAN+rVV10": 1.43, "RPBE": 1.42, "rev-vdW-DF2": 1.38, "HSE06": 1.47}}, "other_structures": {"others_that_r²SCAN+rVV10_relaxed_to_within_0.01_to_0.2_eV_a_cell": 1, "some_with_other_sites_or_bonds (which needn't be the next lowest)": [{"r²SCAN+rVV10_energy_above_this_one_eV_a_cell": 0.32, "added_atoms": "6 H bonded to 1 N; 5 Cl held by hydrogen bonds alone; 1 Cl bonded to 1 Si. Broken bonds of the surface's own: 0."}, {"r²SCAN+rVV10_energy_above_this_one_eV_a_cell": 1.66, "added_atoms": "6 H bonded to 1 N; 5 Cl held by hydrogen bonds alone; 1 Cl bonded to 1 Si. Broken bonds of the surface's own: 1."}]}, "structure": {"about": "Relaxed in r²SCAN+rVV10, in Cartesian Å, and without its 81 deepest atoms.", "cell": [[13.158, 0.0, 0.0], [-6.579, 11.395, 0.0], [0.0, 0.0, 29.0]], "added": ["H 2.89 0.97 15.06", "H 2.59 2.16 13.87", "Cl -0.06 0.44 12.94", "Cl 2.06 3.84 12.82", "H -0.73 2.38 12.57", "Cl 8.94 2.67 12.47", "H 10.96 3.22 12.47", "Cl 4.40 0.26 11.63", "H 6.21 0.92 10.85", "Cl -2.11 8.49 10.83", "Cl 6.72 8.94 10.79", "H 2.72 1.02 10.76"], "others": ["N 2.66 1.14 14.09", "H 1.72 0.74 13.83", "H 3.38 0.74 13.45", "H -0.85 3.88 13.27", "N -1.16 3.33 12.47", "H -0.82 3.80 11.61", "H 0.82 5.04 11.28", "H 1.80 2.28 11.28", "H 2.19 9.59 11.28", "H 3.73 4.65 11.28", "H 7.55 1.87 11.24", "H 8.87 5.96 11.21", "H 10.29 1.33 11.11", "H 11.72 0.54 11.01", "H 1.09 0.83 10.92", "H 8.47 4.40 10.87", "H 5.26 5.02 10.72", "H 1.71 8.10 10.70", "H -0.36 6.02 10.62", "N 1.81 1.49 10.58", "N 0.18 5.17 10.49", "N 6.86 1.64 10.48", "N 4.29 4.88 10.46", "N 8.72 5.29 10.46", "N 11.01 1.03 10.46", "N 2.08 9.01 10.46", "H 6.27 2.47 10.36", "H -0.65 10.16 9.81", "H -0.76 2.21 9.75", "H -3.76 10.44 9.75", "H 4.39 1.84 9.74", "H 9.33 2.91 9.74", "H 6.00 6.67 9.72", "H 4.36 9.46 9.71", "H 2.86 6.55 9.67", "H -2.36 5.59 9.64", "N 8.77 0.01 9.16", "N 2.18 3.80 9.13", "N -4.38 7.60 9.08", "Si 1.54 9.80 9.04", "Si 10.49 0.22 9.04", "Si 3.89 4.04 9.04", "Si 1.12 5.17 9.03", "Si 8.12 5.99 9.03", "Si 7.76 8.96 9.00", "Si -2.68 7.75 8.98", "N -4.42 10.36 8.97", "Si 1.49 2.26 8.96", "Si 7.78 1.36 8.95", "N 4.57 2.46 8.95", "N 6.42 6.17 8.94", "N -0.15 10.03 8.94", "N 2.15 6.53 8.93", "N 8.74 2.75 8.93", "N 4.58 10.06 8.92", "N -0.18 2.36 8.92", "N -2.00 6.21 8.91", "N 4.39 7.59 7.65", "N -2.20 11.39 7.64", "N 10.96 3.79 7.61", "N -2.17 8.60 7.57", "Si -1.16 10.01 7.57", "Si 2.67 7.41 7.56", "N 6.80 9.01 7.56", "Si -3.91 11.20 7.56", "Si 5.41 6.20 7.56", "Si 5.07 9.19 7.56", "N 1.97 8.99 7.56", "N 4.40 4.80 7.56", "N 1.99 1.40 7.56", "Si 5.06 1.58 7.55", "N 10.95 1.01 7.55", "N 0.22 5.20 7.55", "N 8.54 5.18 7.55", "N 6.79 1.41 7.55", "Si -1.18 2.39 7.54", "Si 9.25 3.62 7.54", "Si -1.49 5.36 7.54"]}, "run_times": ["r²SCAN+rVV10 relaxation of the starting surface in our DFT code, with other functionals' single points (159 atoms): 418 s on 16 vCPUs (AMD EPYC).", "r²SCAN+rVV10 relaxations of a gas in our DFT code, with other functionals' single points, 2 runs (2 to 4 atoms): 56 to 291 s each on 8 vCPUs (AMD EPYC).", "relaxations with the treatment undone, on the learned potential PET-MAD-S (1.6): 68 s on 16 vCPUs (Intel Xeon 6975P-C).", "HSE06 single points in our DFT code, from r²SCAN+rVV10's states, 2 runs (159 to 171 atoms): 39 to 69 s each on one H100.", "basin hopping on the learned potentials PET-MAD-XS and PET-MAD-S (1.6), 5 runs (171 atoms): 6,568 to 8,488 s each on 16 vCPUs (AMD EPYC, Intel Xeon).", "r²SCAN+rVV10 relaxations of a coverage's candidates in our DFT code, with other functionals' single points, 2 runs (171 atoms): 2,493 to 3,416 s each on 16 vCPUs (AMD EPYC 9755, Intel Xeon).", "relaxations with a learned potential, and not DFT, 3 runs (171 atoms): 2 to 5 s each on one shared H100.", "r²SCAN+rVV10 relaxations of the surfaces that products leave behind, in our DFT code, with other functionals' single points (167 atoms): 1,809 s on 16 vCPUs (AMD EPYC 9755)."]}